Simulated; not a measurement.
{"formula": "YZnSn", "space_group": "P6_3/mmc", "property": "Mössbauer parameters", "of": {"nucleus": "119Sn"}, "method": {"name": "r²SCAN", "program": "dft", "known_error": "In our tests its isomer shifts missed 27 measured ones by 0.12 mm/s on average, and its splittings were typically a quarter off, and too large for tin(II)."}, "notes": ["The parameters are for atoms at rest. Velocities are for the γ ray of 23.87 keV. The splitting has the sign of eQVzz, for the excited level's tabulated quadrupole moment Q of −132 mb (Stone, IAEA, INDC(NDS)-0833, 2021).", "The isomer shift is against CaSnO₃ or SnO₂, from the density at the nucleus by a straight line that is fitted to the measured shifts of 27 sites. How well it ranks similar crystals hasn't been tested.", "Spin–orbit coupling is left out, which can move the gradients at and beside Sn. In our tests it moved some heavy elements' by next to nothing, and Bi's in Bi₂Se₃ by over half."], "values": {"sites": {"Sn": {"isomer_shift_mm_per_s": 1.69, "quadrupole_splitting_mm_per_s": 0.36, "Vzz_1e21_V_per_m2": -4.4, "asymmetry": 0, "Vzz_axis": "along c"}}}, "structure": {"cell": {"a": 4.454, "c": 16.166}, "sites": [["Y", "2a", 0, 0, 0], ["Y", "2b", 0, 0, 0.25], ["Zn", "4f", "1/3", "2/3", 0.1611], ["Sn", "4f", "1/3", "2/3", 0.6145]], "relaxed_in": "r²SCAN", "starting_structure": "a calculated one from the Materials Project"}, "ground_state": {"method": "r²SCAN", "program": "dft", "energy_above_hull_meV_per_atom": 0, "magnetic_order": "none"}, "notes_on_the_results": {"notes": ["By Löwdin's projections, Sn's valence shell holds 1.45 s and 3.61 p electrons, of which the p orbital along the axis of Vzz holds 1.20 electrons, and the two across it 1.21 each on average. These counts move charge from anions to cations, so they compare only between sites with like neighbours, and to about 0.03 electron. In our tests an imbalance of under 0.2 electron followed the gradient poorly. In a few test crystals an s electron was worth about +3.6 mm/s of shift, and a p electron −0.4."]}, "run_times": {"this_property": ["r²SCAN single point with electric field gradients (12 atoms, 784 k-points): 10 s on 16 vCPUs (AMD EPYC).", "r²SCAN single point with electric field gradients (12 atoms, 363 k-points): 13 s on 4 vCPUs (AMD EPYC).", "r²SCAN single point (12 atoms, 363 k-points): 22 s on 4 vCPUs (AMD EPYC).", "Together these used 5.0 vCPU-minutes."]}}